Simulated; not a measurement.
{"formula": "C13H12N2O4", "space_group": "P2_1", "property": "refractive index and optical absorption", "method": {"name": "r²SCAN+rVV10 by independent particles, moved to HSE06's gap, without excitons, local fields, phonons or spin–orbit coupling", "program": "dft", "known_error": "In our tests on three crystals of molecules or rare-gas atoms the refractive index was 6 to 9% too high, partly because their relaxed cells are denser than the measured ones."}, "notes": ["Local fields, which are strong in a molecule or a molecular ion, would lower the index most along its bonds, and can halve the birefringence, though they hardly changed a carbonate's.", "The onsets rest on HSE06's gap, which is too narrow in such crystals, and leave out excitons, which lower a real edge and so take back much of that error, or reverse it. In our two tests, that gap lay 0.3 and 0.4 eV above the measured edge of absorption.", "Coordinates of k are in the reciprocal axes of the conventional cell.", "The remaining notes are on the crystal's structure and ground state.", "In a crystal of molecules, the gap in r²SCAN+rVV10 was typically 35 to 45% narrower than by G₀W₀ in our tests."], "caution": "The crystal's structure or ground state is in some doubt; see the notes after the results.", "structure": {"cell": {"a": 3.732, "b": 7.327, "c": 20.554, "beta": 92.45}, "sites": [["C", "2a", 0.0102, 0, 0.4025], ["C", "2a", 0.0633, 0.8641, 0.1681], ["C", "2a", 0.0872, 0.5926, 0.6544], ["C", "2a", 0.0714, 0.1072, 0.0906], ["C", "2a", 0.1125, 0.8625, 0.2849], ["C", "2a", 0.1195, 0.5002, 0.9551], ["C", "2a", 0.13, 0.2543, 0.8768], ["C", "2a", 0.166, 0.8299, 0.3935], ["C", "2a", 0.1645, 0.0398, 0.1521], ["C", "2a", 0.2204, 0.3258, 0.9385], ["C", "2a", 0.2367, 0.0681, 0.8609], ["C", "2a", 0.2834, 0.8624, 0.708], ["C", "2a", 0.4244, 0.558, 0.4364], ["H", "2a", 0.0275, 0.5583, 0.55], ["H", "2a", 0.0219, 0.8946, 0.7266], ["H", "2a", 0.1877, 0.5521, 1.0034], ["H", "2a", 0.1561, 0.2438, 0.0785], ["H", "2a", 0.1107, 0.0105, 0.816], ["H", "2a", 0.2365, 0.4668, 0.4105], ["H", "2a", 0.3226, 0.1209, 0.1865], ["H", "2a", 0.3717, 0.2401, 0.9727], ["H", "2a", 0.3361, 0.0723, 0.5914], ["H", "2a", 0.42, 0.987, 0.6944], ["H", "2a", 0.4923, 0.5048, 0.4846], ["H", "2a", 0.4412, 0.7867, 0.7447], ["O", "2a", 0.1692, 0.7824, 0.2269], ["O", "2a", 0.2364, 0.7573, 0.6491], ["O", "2a", 0.2638, 0.7336, 0.4467], ["O", "2a", 0.4497, -0.0221, 0.894], ["N", "2a", 0.0397, 0.5251, 0.7138], ["N", "2a", 0.2213, 0.759, 0.335]], "relaxed_in": "r²SCAN+rVV10", "starting_structure": "a measured one from the Crystallography Open Database"}, "values": {"refractive_index_at_long_wavelengths": 1.77, "electronic_permittivity": 3.14, "refractive_index_at_589_nm": 1.82, "refractive_index_at_589_nm_by_polarisation": {"at 15° from a": 1.62, "at 18° from c": 1.91, "along b": 1.93}, "birefringence_at_long_wavelengths": 0.273, "birefringence_at_589_nm": 0.31, "abbe_number": 20, "onset_of_direct_absorption_at_1_per_μm_eV": 3.86, "onset_above_band_gap_eV": 0.01, "onset_of_direct_absorption_at_10_per_μm_eV": 3.9, "direct_absorption_at_589_nm_per_μm": 0, "efficiency_of_an_ideal_solar_cell_0.5_μm_thick_by_direct_absorption_percent": 0.1}, "ground_state": {"method": "r²SCAN+rVV10", "program": "dft", "energy_above_hull_meV_per_atom": 267, "magnetic_order": "none"}, "notes_on_the_results": {"notes": ["Every transition is moved up by 0.85 eV, which makes the least direct gap 3.86 eV, as in HSE06. That is also its band gap, to within 0.02 eV.", "The transition across r²SCAN+rVV10's least direct gap, at a point near k = (0, 0.4, 0), is weak: its Kane energy 2|p|²/m is 0.46 eV, as a mean over polarisations. Several states lie at each end, and the Kane energy is summed over those at one end. The first transition at that point whose mean Kane energy is 1 eV or more lies 0.86 eV higher. But absorption is strong just above that gap, so the transition across the least direct gap doesn't describe the edge.", "Some polarisation reaches 1 per μm at 3.86 eV, and at 4.00 eV all of them do, a spread of 0.14 eV. The first polarisation lies at 42° from a and the last at 44° from c, 86° apart.", "Up to 11 eV, the mean ε₂, smoothed by 0.1 eV, has 5 peaks, of which the lowest in energy and the most prominent are 2.5 at 4.7 eV, 3.4 at 5.8 eV, 4.0 at 6.7 eV and 1.9 at 7.3 eV.", "The remaining notes are on the crystal's structure and ground state.", "Its volume ends 8% smaller and its cell's a ends 7% shorter than in the measured structure from which it began. The calculation leaves out thermal and zero-point expansion."]}, "run_times": {"this_property": ["HSE06 single point with band energies (62 atoms, 15 k-points, bands at 8 k-points): 76 s on 16 vCPUs (Intel Xeon).", "r²SCAN+rVV10 single point with independent-particle optics (62 atoms, 30 k-points, 240 bands, k·p interpolation between the k-points): 68 s on 16 vCPUs (Intel Xeon).", "r²SCAN+rVV10 single point with independent-particle optics (62 atoms, 30 k-points, 1 k-point for the optics, 85 empty bands): 48 s on 16 vCPUs (Intel Xeon).", "Together these used 51 vCPU-minutes."]}}